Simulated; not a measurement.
{"series": "About 7.5 foreign atoms per nm² between two crystals of CoSi(001)", "what_changes": "their element", "about": "These values are gathered from the members' own records, and the series may have further members that aren't given here. A pair of members is compared in the methods that have both. The methods disagree on it if two put it in opposite orders, each by more than any stated margin, and it's otherwise too close to tell if one is within that margin. Signs are counted likewise. A percentage is null where the mean size is within the margin. Agreement between methods doesn't show that they're right.", "quantities": [{"quantity": "the specific resistance at 300 K, in fΩ m²", "methods_and_checks": ["Landauer transmission at zero bias between perfect leads, by plane-wave DFT, with every method on one structure. The value is 1/G − (1/G₁ + 1/G₂)/2, where G₁ and G₂ are the ballistic conductances of the two leads alone. A join with foreign atoms is in the lowest form that was found with the conductors' faces free to rearrange, and not as a process would leave it. Leads of one conductor are aligned or twinned, so their clean join has no ordinary grain boundary and little or no resistance, whereas two conductors' has its own. Its values can differ twofold between nearly tied forms, or between repeats. This method missed its lab check. On sharp joins of 27 pairs of elemental metals, the main method differed from the resistances measured in cold, mostly sputtered multilayers by a factor of 1.8 on average, with 16 too high, and several off by over threefold. A magnet counted by a quarter of the sum of its two spins' resistances. Without the 4 pairs that mix most in those samples the mean factor was 1.6. Where two pairs' measurements differ by over 75%, it ordered them rightly 83% of the time. Through a layer of h-BN it was many orders of magnitude under the one measurement, whose transferred sheet may not have been in clean contact. We found no usable measurement for a conducting liner, a residue or a compound's join."], "agreement": {"margin": 0.02, "all methods": {"on_each_pair's_order": {"agree": 8, "disagree": 2}}, "PBEsol against r²SCAN": {"on_each_pair's_order": {"agree": 8, "disagree": 2}, "mean_difference": -95.2, "mean_absolute_difference_as_percent_of_the_mean_size": 67.8}, "LDA against r²SCAN": {"on_each_pair's_order": {"agree": 8, "disagree": 2}, "mean_difference": -96.7, "mean_absolute_difference_as_percent_of_the_mean_size": 68.9}}}, {"quantity": "the least work of separation that was found, with the foreign atoms free to take either face, in J/m²", "methods_and_checks": ["Plane-wave DFT, at 0 K, with the other methods as single points. A join with foreign atoms is in the lowest form that was found with the conductors' faces free to rearrange, and not as a process would leave it. Leads of one conductor are aligned or twinned, so their clean join has no ordinary grain boundary and little or no resistance, whereas two conductors' has its own. Its values can differ twofold between nearly tied forms, or between repeats. The work of separation is the least that was found for a cut at the join, with the foreign atoms free to take any place on either face, so a fast crack may need more. The leads' atoms only relax after each such move, though that can rebuild a face. None comes from or goes to the bulk on parting, so the faces keep any vacancies of the join. Works of adhesion missed our lab check, on 12 similar pairs, nearly all with Cu. Clean cells at 0 K differed from the measurements, most of which were made hot, by 99% of their size on average (10 too high)."], "agreement": {"margin": 0.05, "all methods": {"on_each_pair's_order": {"agree": 9, "disagree": 0, "too_close_to_tell": 1}}, "PBEsol against r²SCAN": {"on_each_pair's_order": {"agree": 9, "disagree": 0, "too_close_to_tell": 1}, "mean_difference": 0.298, "mean_absolute_difference_as_percent_of_the_mean_size": 20.0}, "RPBE against r²SCAN": {"on_each_pair's_order": {"agree": 10, "disagree": 0}, "mean_difference": -0.466, "mean_absolute_difference_as_percent_of_the_mean_size": 28.6}}}]}